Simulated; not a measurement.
{"formula": "Y2Ag2Te3Se", "space_group": "Cm", "property": "band gap", "method": {"name": "HSE06, without phonons or spin–orbit coupling, but for the values that name the coupling", "program": "dft", "known_error": "In our tests on 80 compounds of Cu or Ag, HSE06 missed the measured gap by 0.35 eV on average, and was usually too narrow."}, "notes": ["The change that spin–orbit coupling makes to the gap is from HSE06 made self-consistent with it."], "values": {"band_gap_eV": 1.3, "gap_type": "direct", "valence_top_at": "Γ", "conduction_bottom_at": "Γ", "least_direct_gap_eV": 1.3, "band_gap_with_spin_orbit_eV": 1.23, "least_direct_gap_with_spin_orbit_eV": 1.23}, "structure": {"cell": {"a": 9.727, "b": 10.187, "c": 4.517, "beta": 90.65}, "sites": [["Ag", "4b", 0, 0.2469, 0], ["Y", "2a", 0.2513, 0, 0.184], ["Y", "2a", 0.7235, 0, 0.7722], ["Te", "2a", 0.9422, 0, 0.2703], ["Te", "4b", 0.2483, 0.2047, 0.6934], ["Se", "2a", 0.5408, 0, 0.2542]], "relaxed_in": "r²SCAN+rVV10", "starting_structure": "a calculated one from the Open Quantum Materials Database"}, "ground_state": {"method": "r²SCAN+rVV10", "program": "dft", "energy_above_hull_meV_per_atom": 26, "band_gap_eV": 0.94, "band_gap_with_spin_orbit_eV": 0.88, "magnetic_order": "none"}, "run_times": {"this_property": ["HSE06 single point, 2 runs (8 atoms): 11 s (16 k-points) and 19 s (64 k-points) on 16 vCPUs (AMD EPYC).", "HSE06 single point (8 atoms, 64 k-points): 2.1 min on 16 vCPUs (AMD EPYC).", "HSE06+SOC single point (8 atoms, 16 k-points): 81 s on 16 vCPUs (AMD EPYC).", "Together these used 63 vCPU-minutes."]}}